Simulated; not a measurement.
{"formula": "LaZnAl", "space_group": "Ima2", "property": "relaxed structure and formation energy", "method": {"name": "r²SCAN", "program": "dft", "known_error": "On alloys and other crystals with few anions or none in our tests, it missed measured formation enthalpies by 0.05 eV per atom and volumes by 1.5% on average. Its competing phases and elements may have used any of our builds. Put on one zero, their energies agreed within 0.13 meV per atom in nine of ten, but about one magnetic run in fifty ended in another state."}, "notes": ["A learned potential took the relaxation's first steps, and DFT finished it. No distortion of lower symmetry was looked for, except any that an order of spins or orbitals brings, so the crystal may be unstable against one.", "The hull is built from a list of measured and predicted phases of these elements, in the same method. Most of those were relaxed by a learned potential and then loosely by DFT, which in a few left the potential's cell as it was.", "The states at the Fermi level are averaged over about 0.1 eV.", "The formation energy is relative to double hcp La, hcp Zn and fcc Al."], "structure": {"cell": {"a": 4.711, "b": 7.584, "c": 7.746}, "sites": [["La", "4b", 0.25, 0.2074, 0], ["Zn", "4b", 0.25, 0.5848, 0.1827], ["Al", "4b", 0.25, 0.5902, 0.8068]], "relaxed_in": "r²SCAN", "before_relaxation": {"source": "a calculated one from the Alexandria database", "space_group": "Ima2", "cell": {"a": 4.722, "b": 7.648, "c": 7.728}, "sites": [["La", "4b", 0.25, 0.2087, 0], ["Zn", "4b", 0.25, 0.5852, 0.1848], ["Al", "4b", 0.25, 0.5894, 0.8056]]}}, "values": {"formation_energy_eV_per_atom": -0.473, "energy_above_hull_meV_per_atom": 8, "cohesive_energy_eV_per_atom": 3.47, "band_gap_eV": 0.0, "states_at_fermi_level_per_eV_per_atom": 0.29, "unenhanced_sommerfeld_coefficient_mJ_per_K2_per_mol_of_atoms": 0.68, "density_g_per_cm3": 5.55, "volume_Å3_per_atom": 23.06, "magnetic_order": "none", "dimensions_of_bonding": 3, "is_polar": true, "nearest_neighbours_Å": {"Zn–Al": 2.65, "La–Zn": 3.17}, "neighbours": {"La": "6 Zn at 3.17 to 3.53 Å, 6 Al at 3.19 to 3.46 Å and 4 La at 3.93 Å", "Zn": "2 Al at 2.65 and 2.91 Å, 2 Zn at 2.68 Å and 6 La at 3.17 to 3.53 Å", "Al": "2 Zn at 2.65 and 2.91 Å, 2 Al at 2.72 Å and 6 La at 3.19 to 3.46 Å"}, "lowest_mixture_of_other_formulas": [{"formula": "La6Zn7Al5", "space_group": "Cm", "share_of_atoms": 0.857, "formation_energy_eV_per_atom": -0.471, "structure_is_from": "our own calculations"}, {"formula": "LaAl2", "space_group": "Fd-3m", "share_of_atoms": 0.143, "formation_energy_eV_per_atom": -0.541, "structure_is_from": "the Materials Project"}], "energy_above_that_mixture_meV_per_atom": 8}, "notes_on_the_results": {"notes": ["Another structure of this formula, one from the Materials Project in space group C2/m, lies 5 meV per atom below the crystal. That structure has a formation energy of −0.478 eV per atom and 23.1 Å³ per atom, and is listed with 6 atoms in its primitive cell. On its own mesh of k-points, that structure's gap is zero in r²SCAN.", "No lower state came from starting with parallel spins. The first, coarse run had moments, which died in the relaxation.", "It has no gap, as the valence and conduction bands overlap, by at least 0.62 eV."]}, "run_times": {"relaxation_and_ground_state": ["The learned potential PET-MAD, first guess at the structure, which DFT may not use (6 atoms): 49 s on 4 vCPUs (AMD EPYC).", "r²SCAN single point, 5 runs (6 atoms): from 13 s (256 k-points, light settings) to 27 s (768 k-points) on 4 vCPUs (Intel Xeon), summing to 1.8 min.", "r²SCAN relaxation, 2 runs (6 atoms, 256 k-points, spin-polarised, 7 steps): 10 to 14 s each on 16 vCPUs (AMD EPYC).", "r²SCAN single point with band energies, 2 runs (6 atoms, 320 k-points): 8 s (bands at 231 k-points) and 12 s (bands at 862 k-points) on 16 vCPUs (AMD EPYC).", "r²SCAN single point with band energies, 2 runs (6 atoms, 320 k-points): 28 s (bands at 32 k-points) and 30 s (bands at 20 k-points) on 4 vCPUs (Intel Xeon).", "Together these used 26 vCPU-minutes."]}}